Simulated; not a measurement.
{"formula": "Y2IrIn", "space_group": "P4/mmm", "property": "relaxed structure and formation energy", "method": {"name": "r²SCAN", "program": "our DFT code", "known_error": "On alloys and other crystals with few anions or none in our tests, it missed measured formation enthalpies by 0.05 eV per atom and volumes by 1.5% on average. Its competing phases and elements may have used any of our builds. Put on one zero, their energies agreed within 0.13 meV per atom in nine of ten, but about one magnetic run in fifty ended in another state."}, "notes": ["A learned potential took the relaxation's first steps, and DFT finished it. No distortion of lower symmetry was looked for, except any that an order of spins or orbitals brings, so the crystal may be unstable against one.", "The values with spin–orbit coupling rest on a further run, with no atom moved. All the others leave it out. In our tests on six compounds, our DFT code and VASP differed by 0.01 eV per atom on average in the coupling's effect on the formation energy.", "The hull is built from a list of measured and predicted phases of these elements, in the same method. Most of those were relaxed by a learned potential and then loosely by DFT, which in a few left the potential's cell as it was.", "In our tests the cohesive energies of 22 transition metals missed by 0.4 eV per atom on average, and a compound carries its elements' errors in proportion.", "The states at the Fermi level are averaged over about 0.1 eV.", "The formation energy is relative to hcp Y (ferromagnetic in r²SCAN, unlike the real metal; the moments lower that metal by about 40 meV per Y atom), fcc Ir and tetragonal In.", "Our list of phases has no other structure of this formula, so none was compared."], "values": {"formation_energy_eV_per_atom": -0.757, "energy_above_hull_meV_per_atom": 43, "cohesive_energy_eV_per_atom": 5.2, "band_gap_eV": 0.0, "states_at_fermi_level_per_eV_per_atom": 0.48, "unenhanced_sommerfeld_coefficient_mJ_per_K2_per_mol_of_atoms": 1.13, "density_g_per_cm3": 8.58, "volume_Å3_per_atom": 23.46, "magnetic_order": "none", "formation_energy_with_spin_orbit_eV_per_atom": -0.745, "band_gap_with_spin_orbit_eV": 0.0, "states_at_fermi_level_with_spin_orbit_per_eV_per_atom": 0.49, "dimensions_of_bonding": 3, "is_polar": false, "nearest_neighbours_Å": {"Y–Ir": 2.95, "Y–In": 3.35}, "neighbours": {"Y": "4 Ir at 2.95 Å, 4 In at 3.35 Å and 5 Y (1 at 3.37 and 4 at 3.43 Å)", "Ir": "8 Y at 2.95 Å and 4 Ir at 3.43 Å", "In": "8 Y at 3.35 Å and 4 In at 3.43 Å [cuboctahedron]"}, "shortest_distances_of_other_pairs_Å": {"Ir–In": 4.0}, "lowest_mixture_of_other_formulas": [{"formula": "Y11Ir4In9", "space_group": "Cmmm", "share_of_atoms": 0.667, "formation_energy_eV_per_atom": -0.774, "structure_is_from": "Alexandria"}, {"formula": "Y4Ir3", "space_group": "R-3m", "share_of_atoms": 0.259, "formation_energy_eV_per_atom": -0.859, "structure_is_from": "Alexandria"}, {"formula": "Y5Ir3", "space_group": "P4/ncc", "share_of_atoms": 0.074, "formation_energy_eV_per_atom": -0.832, "structure_is_from": "the Materials Project"}], "energy_above_that_mixture_meV_per_atom": 43}, "structure": {"cell": {"a": 3.427, "c": 7.992}, "sites": [["Y", "2g", 0, 0, 0.211], ["Ir", "1c", 0.5, 0.5, 0], ["In", "1d", 0.5, 0.5, 0.5]], "relaxed_in": "r²SCAN", "before_relaxation": {"source": "a calculated one from the Alexandria database", "space_group": "P4/mmm", "cell": {"a": 3.543, "c": 7.503}, "sites": [["Y", "2g", 0, 0, 0.2172], ["Ir", "1c", 0.5, 0.5, 0], ["In", "1d", 0.5, 0.5, 0.5]]}}, "notes_on_the_results": {"notes": ["No lower state came from starting with parallel or opposed spins. The first, coarse run had moments, which died in the relaxation."]}, "run_times": {"relaxation_and_ground_state": ["The learned potential PET-MAD, first guess at the structure, which DFT may not use (4 atoms): 15 s on 4 vCPUs (AMD EPYC).", "Our DFT code, r²SCAN single point, 11 runs: from 5 s (4 atoms, 300 k-points, light settings) to 12 s (8 atoms, 192 k-points, spin-polarised, light settings) on 4 vCPUs (AMD EPYC), summing to 79 s.", "Our DFT code, r²SCAN relaxation, 2 runs (4 atoms, 384 k-points, spin-polarised, 5 steps): 16 to 17 s each on 4 vCPUs (AMD EPYC).", "Our DFT code, r²SCAN relaxation (4 atoms, 2,250 k-points, 7 steps): 17 s on 16 vCPUs (AMD EPYC).", "Our DFT code, r²SCAN single point with band energies (4 atoms, 486 k-points, bands at 234 k-points): 13 s on 4 vCPUs (AMD EPYC).", "Our DFT code, r²SCAN single point with density of states (4 atoms, 1,600 k-points): 14 s on 4 vCPUs (AMD EPYC).", "Our DFT code, r²SCAN+SOC single point with density of states (4 atoms, 1,600 k-points): 18 s on 16 vCPUs (AMD EPYC).", "Together these used 20 vCPU-minutes."]}}